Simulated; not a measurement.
{"formula": "Cs2TlSb2Cl9", "space_group": "P-3m1", "property": "relaxed structure and formation energy", "method": {"name": "r²SCAN+rVV10", "program": "our DFT code"}, "notes": ["A learned potential took the relaxation's first steps, and DFT finished it. No distortion of lower symmetry was looked for, except any that an order of spins or orbitals brings, so the crystal may be unstable against one.", "The values with spin–orbit coupling rest on a further run, with no atom moved. All the others leave it out. In our tests on six compounds, our DFT code and VASP differed by 0.01 eV per atom on average in the coupling's effect on the formation energy.", "The hull is built from a list of measured and predicted phases of these elements, in the same method. Most of those were relaxed by a learned potential and then loosely by DFT, which in a few left the potential's cell as it was.", "Without spin–orbit coupling, which lowers free atoms of Tl, Pb, Bi and Po, the cohesive energy is too high.", "A label such as Cl1 counts that element's sites, in the structure's order.", "The formation energy is relative to bcc Cs, hcp Tl, rhombohedral Sb and Cl₂ molecules.", "Our list of phases has no other structure of this formula, so none was compared.", "Without spin–orbit coupling, the gap in r²SCAN+rVV10 of a halide of Tl or Pb is typically about 10% too narrow.", "With spin–orbit coupling a gap in r²SCAN+rVV10 is usually too narrow, so it needn't be nearer the real one than the gap without."], "structure": {"cell": {"a": 7.386, "c": 9.246}, "sites": [["Cs", "2d", "1/3", "2/3", 0.3327], ["Tl", "1a", 0, 0, 0], ["Sb", "2d", "1/3", "2/3", 0.8094], ["Cl", "3e", 0.5, 0, 0], ["Cl", "6i", 0.1675, 0.8325, 0.6639]], "relaxed_in": "r²SCAN+rVV10", "before_relaxation": {"source": "a calculated one, made by putting other elements into a structure from the Materials Project or the Crystallography Open Database and relaxing it with the learned potential PET-OMat", "space_group": "P-3m1", "cell": {"a": 7.716, "c": 9.533}, "sites": [["Cs", "2d", "1/3", "2/3", 0.3344], ["Tl", "1a", 0, 0, 0], ["Sb", "2d", "1/3", "2/3", 0.8201], ["Cl", "3e", 0.5, 0, 0], ["Cl", "6i", 0.1749, 0.8251, 0.674]]}}, "values": {"formation_energy_eV_per_atom": -1.516, "energy_above_hull_meV_per_atom": 18, "cohesive_energy_eV_per_atom": 3.04, "band_gap_eV": 2.45, "gap_is_direct": false, "least_direct_gap_eV": 2.5, "density_g_per_cm3": 3.93, "volume_Å3_per_atom": 31.2, "magnetic_order": "none", "formation_energy_with_spin_orbit_eV_per_atom": -1.496, "band_gap_with_spin_orbit_eV": 2.21, "least_direct_gap_with_spin_orbit_eV": 2.33, "dimensions_of_bonding": 3, "is_polar": false, "nearest_neighbours_Å": {"Sb–Cl": 2.51, "Cs–Cl": 3.69, "Tl–Cl": 3.69}, "neighbours": {"Cs": "12 Cl (6 at 3.69, 3 at 3.73 and 3 at 3.74 Å) [CsCl₁₂ cuboctahedron]", "Tl": "12 Cl (6 at 3.69 and 6 at 3.77 Å) [TlCl₁₂ cuboctahedron]", "Sb": "6 Cl (3 at 2.51 and 3 at 2.77 Å)", "Cl1": "2 Sb at 2.77 Å (180° apart), 2 Tl at 3.69 Å and 2 Cs at 3.74 Å", "Cl2": "1 Sb at 2.51 Å, 3 Cs (2 at 3.69 and 1 at 3.73 Å) and 1 Tl at 3.77 Å"}, "lowest_mixture_of_other_formulas": [{"formula": "Cs3Sb2Cl9", "space_group": "P-3m1", "share_of_atoms": 0.65, "formation_energy_eV_per_atom": -1.716, "structure_is_from": "the Materials Project"}, {"formula": "Tl2SbCl5", "space_group": "P2_1/c", "share_of_atoms": 0.286, "formation_energy_eV_per_atom": -1.181, "structure_is_by_analogy": true}, {"formula": "CsSb4Cl13", "space_group": "I-4", "share_of_atoms": 0.064, "formation_energy_eV_per_atom": -1.262, "structure_is_by_analogy": true}], "energy_above_that_mixture_meV_per_atom": 18}, "notes_on_the_results": {"notes": ["Through its 12 Cl, Tl shares faces with 6 Sb, and corners with 6 Tl. Through its 6 Cl, Sb shares faces with 3 Tl, and corners with 3 Sb (Sb–Cl–Sb 180°). That count leaves out Cs.", "No moments survive from a start with parallel spins.", "The band gap is indirect, from Γ to a point near k = (0, 0.22, 0.39). The least direct gap lies at Γ. Here k is in the reciprocal axes of the conventional cell."], "on_the_method": {"known_error": "On compounds with a large volume per atom in our tests, it missed measured formation enthalpies by 0.06 eV per atom and volumes by 1.7% on average. Its competing phases and elements may have used any of our builds. Put on one zero, their energies agreed within 0.13 meV per atom in nine of ten, but about one magnetic run in fifty ended in another state."}}, "run_times": {"relaxation_and_ground_state": ["The learned potential PET-MAD, first guess at the structure, which DFT may not use (14 atoms): 11 s on 4 vCPUs (AMD EPYC).", "Our DFT code, r²SCAN+rVV10 single point, 2 runs (14 atoms, 18 k-points): 12 s and 19 s (spin-polarised) on 4 vCPUs (Intel Xeon).", "Our DFT code, r²SCAN+rVV10 relaxation (14 atoms, 18 k-points, 8 steps): 32 s on 4 vCPUs (Intel Xeon).", "Our DFT code, r²SCAN+rVV10 relaxation (14 atoms, 100 k-points, 2 steps): 7 s on 16 vCPUs (Intel Xeon).", "Our DFT code, r²SCAN+rVV10 single point with band energies (14 atoms, 18 k-points, bands at 25 k-points): 5 s on 16 vCPUs (AMD EPYC).", "Our DFT code, r²SCAN+rVV10 single point with band energies (14 atoms, 18 k-points, bands at 14 k-points): 15 s on 4 vCPUs (Intel Xeon).", "Our DFT code, r²SCAN+rVV10+SOC single point with band energies, 2 runs (14 atoms, 18 k-points): 13 s (bands at 9 k-points) and 16 s (with a search for the band edges over many further k-points) on 16 vCPUs (Intel Xeon).", "Together these used 17 vCPU-minutes."]}}